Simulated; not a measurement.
{"formula": "Li2SiO3", "space_group": "Cmc2_1", "property": "relaxed structure and ground state", "method": {"name": "BLYP", "program": "dft", "in_general": "The crystal is relaxed with density functional theory in a plane-wave PAW code, using BLYP, a GGA functional, with spin. DFT starts from a learned potential's guess (PET-MAD or PET-OMat) where that lies near the starting structure, and from the starting structure too where the guess goes far. A few collinear magnetic orders are tried wherever a moment survives, and the relaxation keeps the starting symmetry unless such an order lowers it. All this is at 0 K, for perfectly ordered crystals, without zero-point energy, spin–orbit coupling, a Hubbard U or long-range dispersion forces."}, "values": {"volume_Å3_per_atom": 10.3, "density_g_per_cm3": 2.42, "formation_energy_eV_per_atom": -2.665, "band_gap_eV": 5.26, "least_direct_gap_eV": 5.53, "magnetic_order": "none"}, "structure": {"cell": {"a": 9.476, "b": 5.46, "c": 4.778}, "sites": [["Li", "8b", 0.1758, 0.1527, 0], ["Si", "4a", 0, 0.3287, 0.4863], ["O", "4a", 0, 0.3881, 0.8357], ["O", "8b", 0.1448, 0.1904, 0.4059]], "relaxed_in": "BLYP", "starting_structure": "a measured one from the Crystallography Open Database", "before_relaxation": {"space_group": "Cmc2_1", "cell": {"a": 9.394, "b": 5.404, "c": 4.649}, "sites": [["Li", "8b", 0.1737, 0.1551, 0], ["Si", "4a", 0, 0.3297, 0.4936], ["O", "4a", 0, 0.3857, 0.8485], ["O", "8b", 0.1446, 0.1923, 0.4132]]}}, "measured": ["Measured at 298 K: a = 9.394 Å, b = 5.404 Å and c = 4.649 Å (Arima et al., Journal of the Ceramic Society of Japan, 2023; COD 1572506). The relaxed volume is 4.8% larger. In the measured cell, the relaxed fractional coordinates put every atom within 0.04 Å of its measured place."], "notes_on_the_results": {"notes": ["Relaxed Li₂SiO₃: space group Cmc2_1, 12 atoms in the primitive cell, 10.30 Å³ per atom, 2.42 g/cm³", "Neighbours: Li has 4 O (3 at 1.95 to 1.97 and 1 at 2.25 Å) [LiO₄ tetrahedron, uneven bonds, angles 100 to 120°]. Si has 4 O (2 at 1.61, 1 at 1.70 and 1 at 1.71 Å) [SiO₄ tetrahedron, angles 104 to 117°]. O1 has 2 Si at 1.70 and 1.71 Å (126° apart) and 2 Li at 2.25 Å. O2 has 1 Si at 1.61 Å and 3 Li (1 at 1.95, 1 at 1.96 and 1 at 1.97 Å). The shortest Li–Li distance is 2.91 Å, Li–Si 3.02 Å and Si–Si 3.03 Å.", "Formation energy: −2.665 eV per atom, from bcc Li (space group Im-3m), Si (space group Fd-3m) and O₂ molecules.", "Magnetism: no moments survive from a start with parallel spins.", "Band gap (BLYP): 5.26 eV, indirect, from the zone-boundary point k = (0, 0, 0.5) to Γ. The least direct gap is 5.53 eV, at Γ. Here k is in the reciprocal axes of the conventional cell."]}, "run_times": {"this_calculation": ["BLYP single point, 2 runs (12 atoms): 9 s (300 k-points) and 21 s (96 k-points, spin-polarised) on 4 vCPUs (AMD EPYC).", "BLYP relaxation (12 atoms, 96 k-points, 9 steps): 37 s on 4 vCPUs (AMD EPYC).", "BLYP single point with band energies, 2 runs (12 atoms, 96 k-points): 4 s (bands at 8 k-points) and 21 s (bands at 96 k-points) on 4 vCPUs (AMD EPYC).", "Together these used 6.1 vCPU-minutes."]}}